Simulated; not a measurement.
{"material": "amorphous SiO₂/largely crystalline HfO₂ with an oxide layer of 50% Al and 50% Mg", "family": "dipole layers between amorphous silica and largely crystalline hafnia", "design": {"dopant": "Al", "codopant": "Mg", "share": 50}, "added_cations_1e14_per_cm2": {"Al": 3.63, "Mg": 3.63}, "method": "Learned potentials made this structure. NEP89 quenched the two films, and PET-MAD relaxed them, and then, with every mass set to 25 u, melted the middle of the stack at 5000 K, held it at 3200 K for 4.5 ps, cooled it to 1400 K in 9 ps and then to 100 K, and relaxed it. r²SCAN at 500 eV (PAW, Γ point, dipole correction) then relaxed it for up to 12 steps, towards 0.12 eV/Å. Atoms tagged 0 stayed where the potentials put them, and those tagged 2 moved as one body. The undoped stacks' and crystalline oxides' values were calculated beforehand in the DFT code, with the same PAW files. A threshold shift is the vacuum step of a blank, which is the same stack with a layer of HfO₂, less this stack's.", "check_against_measurements": "This method missed its check: for six elements, differences between mean shifts were 0.32 V off, where 0.25 was allowed and predicting no change gives 0.44. That supports a large change's direction, and not its size. The other quantities are unchecked. Measured with Al alone, in other stacks: +40 mV for each 10¹⁴/cm² (Suarez-Segovia et al., IEEE Electron Device Letters), and +0.12 V for 0.56 nm of its oxide (Zheng et al., IEEE Transactions on Electron Devices, 2022).", "limits": "There is no silicon channel, gate metal or fixed charge, and the layer was put at the interface by hand. The potentials have no explicit long-range electrostatics. PET-MAD's energies favour large dipoles more than r²SCAN's do, so it probably exaggerates differences between layers. The slab's free faces can set its gap. The melt's height is fixed by an assumed volume for each oxide, which the added thickness mostly repeats.", "note": "This is one small glass. Its step scatters from glass to glass by 0.6 to 1.2 V, depending on the layer, so only the mean of many is a prediction. A state's shares are as the DFT code divides it among the atoms, and another division would give other shares.", "zero_of_the_shifts": "The blank only adds HfO₂ to HfO₂, which should shift nothing, yet its vacuum step lies 0.26 ± 0.05 V from that of the stack with no layer, for an unknown cause. So the zero of these shifts is unsure by about that much, and those from the blank were mostly more negative than the measured ones.", "threshold_shift_of_all_cells_V": {"mean": -0.264, "standard_error": 0.083, "cells": 128, "mean_from_the_stack_with_no_layer": 0.0}, "r2SCAN": {"vacuum_step_hafnia_less_silica_eV": 0.105, "slab_gap_eV": 3.763, "highest_filled_state_shares": {"O": 0.96, "Si": 0.0, "Hf": 0.04, "Al": 0.0, "Mg": 0.0}, "lowest_empty_state_shares": {"O": 0.64, "Si": 0.1, "Hf": 0.06, "Al": 0.03, "Mg": 0.17}, "threshold_shift_V": -1.52, "largest_force_left_eV_per_angstrom": 0.105, "dopants": {"Al": {"effective_coordination_number": 3.92, "oxygen_bond_angstrom": 1.771, "share_of_its_oxygens_on_Si": 0.36, "share_of_its_oxygens_on_Hf": 0.64}, "Mg": {"effective_coordination_number": 4.12, "oxygen_bond_angstrom": 2.048, "share_of_its_oxygens_on_Si": 0.65, "share_of_its_oxygens_on_Hf": 0.41}}, "Si_O_Si_bridges": 44, "oxygens_on_one_Si": 10, "O_O_bonds": 0}, "structure_from_the_learned_potentials": {"cell_angstrom": [10.5, 10.5, 28.0], "elements": "O O O O O Si Si O Si Si Si O Si Si O O O Si O Si Si O O Si Si Si O O O O O Si O O O O O O O O Si O O O Si O O O O O O O O Si O O O Si Si O Si Si Si O Si O Si O O O O O Hf O O O Hf O Hf O O O O O O O Hf O O O Hf Hf O O O O Hf O O O O O O Hf Hf O Hf O Hf O O Hf O O Hf Hf O O Hf O Hf O Hf O Hf O Hf O O Hf O Hf O O Hf O O O O O O O Hf Hf O Al Mg Mg O O O O Al Mg Al Mg O O O O Al O", "tags": "101011000000111100101101001100010011001110100001010111001011010010110110211222221212112212212221212111111112222111222112211211122212121221211211111111111111111111", "positions_angstrom": [[9.201, 7.523, 9.769], [6.463, 9.793, 5.253], [8.35, 6.614, 12.081], [7.145, 3.904, 5.634], [5.477, 1.279, 10.809], [9.344, 0.816, 8.997], [5.062, 9.721, 6.091], [4.737, 3.018, 6.177], [2.286, 0.317, 6.171], [1.471, 7.931, 7.44], [6.609, 5.971, 8.526], [3.157, 4.156, 7.907], [2.857, 4.1, 11.96], [8.965, 6.626, 13.57], [1.163, 8.145, 9.052], [4.543, 6.092, 15.48], [5.326, 6.929, 8.152], [5.747, 4.28, 6.369], [0.118, 8.312, 11.655], [3.699, 2.698, 7.367], [10.453, 8.521, 10.085], [4.893, 9.677, 12.197], [3.79, 0.089, 5.535], [8.494, 3.57, 14.383], [8.681, 3.822, 6.202], [6.807, 9.943, 8.521], [10.049, 10.119, 9.832], [7.337, 0.228, 12.09], [4.597, 8.189, 5.982], [6.177, 4.528, 7.92], [0.676, 4.201, 8.546], [3.968, 1.916, 10.247], [8.748, 3.639, 7.822], [8.982, 10.395, 5.314], [3.198, 5.068, 13.183], [6.944, 6.032, 10.083], [1.889, 9.407, 6.883], [8.011, 6.479, 7.806], [9.834, 2.232, 9.754], [7.728, 0.749, 8.96], [2.161, 4.053, 9.193], [4.516, 2.015, 8.586], [5.839, 1.578, 14.514], [9.978, 0.842, 7.53], [9.97, 1.032, 5.914], [5.452, 10.163, 7.63], [8.366, 7.775, 5.491], [2.354, 2.507, 9.743], [2.732, 6.909, 7.188], [10.361, 1.085, 12.52], [0.962, 0.732, 5.307], [2.328, 8.86, 12.097], [3.035, 0.715, 11.13], [1.065, 8.18, 13.039], [9.45, 2.54, 5.555], [2.49, 1.681, 7.044], [8.188, 7.702, 14.531], [7.912, 9.303, 5.832], [6.053, 10.299, 11.238], [6.37, 9.334, 9.96], [9.066, 6.73, 6.546], [8.496, 6.278, 10.531], [4.341, 6.862, 6.842], [4.889, 5.607, 5.937], [3.299, 10.097, 12.357], [9.337, 5.275, 5.864], [9.716, 3.774, 9.098], [2.912, 0.173, 13.848], [0.046, 7.358, 6.876], [2.448, 4.918, 10.542], [9.242, 4.844, 10.21], [7.828, 9.237, 7.466], [9.702, 9.408, 21.207], [4.575, 3.561, 17.038], [1.924, 2.816, 15.484], [0.315, 0.658, 20.927], [7.034, 7.658, 22.298], [5.882, 2.408, 22.737], [4.443, 2.406, 21.217], [3.074, 9.399, 22.679], [1.668, 9.405, 19.009], [0.63, 5.908, 22.743], [10.03, 4.407, 17.061], [5.883, 5.911, 22.737], [7.936, 2.645, 13.135], [9.576, 2.18, 19.03], [7.034, 4.158, 22.303], [3.073, 5.903, 22.691], [9.62, 0.188, 16.973], [0.316, 4.156, 20.93], [9.7, 2.408, 21.21], [5.141, 5.548, 17.393], [3.037, 0.656, 20.732], [5.563, 4.156, 20.921], [3.074, 2.398, 22.696], [4.25, 6.173, 18.949], [9.701, 5.908, 21.206], [8.4, 0.003, 14.435], [0.631, 2.405, 22.747], [5.654, 9.216, 15.185], [7.167, 2.452, 18.252], [3.552, 8.5, 16.798], [9.363, 5.951, 19.009], [6.095, 2.285, 16.51], [0.198, 6.428, 17.259], [7.034, 9.311, 18.672], [2.856, 7.927, 18.707], [5.564, 7.654, 20.912], [4.445, 5.904, 21.216], [3.04, 7.644, 20.731], [8.321, 2.412, 22.675], [7.738, 7.348, 18.6], [8.962, 7.696, 17.089], [1.831, 2.119, 18.559], [1.782, 7.653, 22.316], [1.781, 4.153, 22.323], [8.29, 4.158, 20.718], [1.58, 6.413, 18.502], [2.93, 2.069, 17.022], [8.29, 0.662, 20.718], [7.031, 0.659, 22.3], [7.015, 5.298, 18.189], [5.384, 9.465, 17.361], [8.322, 9.409, 22.668], [0.682, 0.437, 18.468], [6.971, 0.371, 16.672], [8.162, 0.514, 18.507], [3.038, 4.146, 20.739], [0.632, 9.406, 22.744], [4.447, 9.404, 21.209], [7.554, 3.413, 15.693], [1.783, 0.654, 22.318], [4.555, 0.887, 17.074], [0.318, 7.659, 20.922], [8.6, 3.975, 18.531], [5.883, 9.408, 22.73], [8.322, 5.912, 22.67], [4.44, 9.225, 19.103], [8.292, 7.656, 20.715], [9.588, 9.715, 19.184], [6.16, 7.424, 17.175], [5.561, 0.658, 20.915], [2.326, 9.308, 15.428], [9.544, 9.15, 15.637], [10.044, 3.124, 14.61], [8.717, 0.943, 12.944], [1.117, 1.906, 13.844], [6.185, 7.392, 15.148], [1.814, 0.364, 16.617], [8.54, 5.168, 14.138], [4.206, 3.173, 11.465], [0.782, 8.26, 16.393], [6.678, 0.063, 14.861], [5.948, 2.292, 12.633], [2.922, 5.999, 14.651], [1.025, 1.657, 11.074], [0.06, 6.869, 13.594], [1.494, 5.499, 15.711], [0.508, 9.35, 14.152], [1.705, 3.05, 12.35], [0.628, 3.958, 15.727], [2.371, 7.625, 14.152]]}, "structure_after_r2SCAN": {"cell_angstrom": [10.5, 10.5, 28.0], "elements": "O O O O O Si Si O Si Si Si O Si Si O O O Si O Si Si O O Si Si Si O O O O O Si O O O O O O O O Si O O O Si O O O O O O O O Si O O O Si Si O Si Si Si O Si O Si O O O O O Hf O O O Hf O Hf O O O O O O O Hf O O O Hf Hf O O O O Hf O O O O O O Hf Hf O Hf O Hf O O Hf O O Hf Hf O O Hf O Hf O Hf O Hf O Hf O O Hf O Hf O O Hf O O O O O O O Hf Hf O Al Mg Mg O O O O Al Mg Al Mg O O O O Al O", "tags": "101011000000111100101101001100010011001110100001010111001011010010110110211222221212112212212221212111111112222111222112211211122212121221211211111111111111111111", "positions_angstrom": [[9.258, 7.463, 9.739], [6.463, 9.793, 5.253], [8.435, 6.582, 12.05], [7.145, 3.904, 5.634], [5.566, 1.228, 10.746], [9.326, 0.806, 8.987], [5.062, 9.721, 6.091], [4.737, 3.018, 6.177], [2.286, 0.317, 6.171], [1.471, 7.931, 7.44], [6.609, 5.971, 8.526], [3.157, 4.156, 7.907], [2.973, 4.046, 11.888], [9.196, 6.539, 13.472], [1.19, 8.157, 9.037], [4.804, 6.004, 15.288], [5.326, 6.929, 8.152], [5.747, 4.28, 6.369], [0.192, 8.356, 11.613], [3.699, 2.698, 7.367], [10.466, 8.506, 10.058], [4.989, 9.609, 12.108], [3.79, 0.089, 5.535], [8.793, 3.46, 14.251], [8.681, 3.822, 6.202], [6.807, 9.943, 8.521], [9.989, 10.069, 9.776], [7.451, 0.208, 12.011], [4.597, 8.189, 5.982], [6.177, 4.528, 7.92], [0.676, 4.201, 8.546], [4.039, 1.884, 10.211], [8.748, 3.639, 7.822], [8.982, 10.395, 5.314], [3.422, 5.013, 13.053], [6.971, 6.023, 10.074], [1.889, 9.407, 6.883], [8.011, 6.479, 7.806], [9.839, 2.207, 9.738], [7.708, 0.774, 8.923], [2.163, 4.032, 9.185], [4.516, 2.015, 8.586], [6.102, 1.483, 14.371], [9.978, 0.842, 7.53], [9.97, 1.032, 5.914], [5.452, 10.163, 7.63], [8.366, 7.775, 5.491], [2.374, 2.486, 9.694], [2.732, 6.909, 7.188], [10.566, 0.954, 12.405], [0.962, 0.732, 5.307], [2.466, 8.778, 11.916], [3.129, 0.651, 10.997], [1.248, 8.119, 12.917], [9.45, 2.54, 5.555], [2.49, 1.681, 7.044], [8.442, 7.604, 14.439], [7.912, 9.303, 5.832], [6.149, 10.261, 11.197], [6.454, 9.27, 9.935], [9.066, 6.73, 6.546], [8.532, 6.24, 10.508], [4.341, 6.862, 6.842], [4.889, 5.607, 5.937], [3.402, 10.03, 12.214], [9.337, 5.275, 5.864], [9.725, 3.744, 9.092], [3.029, 0.135, 13.68], [0.046, 7.358, 6.876], [2.482, 4.895, 10.514], [9.242, 4.79, 10.213], [7.828, 9.237, 7.466], [10.081, 9.281, 20.979], [4.906, 3.454, 16.842], [2.25, 2.742, 15.29], [0.694, 0.531, 20.699], [7.412, 7.53, 22.07], [6.261, 2.281, 22.509], [4.821, 2.279, 20.989], [3.453, 9.272, 22.452], [2.023, 9.315, 18.799], [1.009, 5.781, 22.515], [10.345, 4.288, 16.86], [6.261, 5.784, 22.509], [8.2, 2.572, 12.99], [9.937, 2.063, 18.808], [7.413, 4.031, 22.075], [3.452, 5.776, 22.463], [9.936, 0.115, 16.769], [0.694, 4.029, 20.702], [10.078, 2.281, 20.982], [5.478, 5.439, 17.182], [3.416, 0.529, 20.504], [5.941, 4.029, 20.693], [3.452, 2.271, 22.468], [4.592, 6.046, 18.726], [10.08, 5.781, 20.978], [8.641, -0.117, 14.268], [1.009, 2.278, 22.519], [5.886, 9.124, 14.975], [7.496, 2.31, 18.092], [3.854, 8.378, 16.604], [9.691, 5.824, 18.794], [6.41, 2.159, 16.381], [0.5, 6.311, 17.082], [7.373, 9.177, 18.47], [3.167, 7.805, 18.51], [5.942, 7.527, 20.684], [4.824, 5.777, 20.988], [3.419, 7.517, 20.503], [8.7, 2.285, 22.447], [8.049, 7.216, 18.407], [9.275, 7.584, 16.923], [2.195, 2.044, 18.365], [2.161, 7.526, 22.088], [2.159, 4.026, 22.095], [8.669, 4.031, 20.49], [1.896, 6.29, 18.301], [3.263, 1.993, 16.824], [8.669, 0.535, 20.49], [7.41, 0.532, 22.072], [7.338, 5.172, 17.988], [5.698, 9.343, 17.176], [8.7, 9.282, 22.44], [1.031, 0.358, 18.279], [7.273, 0.235, 16.48], [8.498, 0.378, 18.32], [3.416, 4.019, 20.511], [1.01, 9.279, 22.516], [4.826, 9.277, 20.981], [7.842, 3.316, 15.551], [2.161, 0.527, 22.09], [4.867, 0.772, 16.932], [0.697, 7.532, 20.694], [8.929, 3.847, 18.329], [6.261, 9.281, 22.502], [8.701, 5.785, 22.442], [4.779, 9.079, 18.893], [8.671, 7.529, 20.487], [9.952, 9.605, 18.956], [6.483, 7.306, 16.953], [5.939, 0.531, 20.687], [2.595, 9.197, 15.304], [9.8, 9.056, 15.506], [10.32, 2.966, 14.482], [8.925, 0.855, 12.819], [1.394, 1.692, 13.759], [6.411, 7.3, 14.943], [2.12, 0.299, 16.418], [8.853, 5.052, 13.998], [4.308, 3.145, 11.338], [1.072, 8.169, 16.234], [6.926, -0.045, 14.684], [6.2, 2.225, 12.539], [3.175, 5.948, 14.5], [1.134, 1.635, 11.002], [0.294, 6.77, 13.412], [1.758, 5.42, 15.517], [0.74, 9.277, 14.036], [1.855, 2.975, 12.297], [0.939, 3.852, 15.533], [2.605, 7.559, 13.97]]}, "run_times": ["melt and quench of 2 cells with the learned potential PET-MAD, 64 runs (162 atoms): 2,383 to 5,736 s each on 4 vCPUs (AMD EPYC, Intel Xeon).", "r²SCAN relaxation, 128 runs (162 atoms): 90 to 1,083 s each on 16 vCPUs (AMD EPYC, Intel Xeon).", "HSE06 single point, 4 runs (162 atoms): 473 to 665 s each on 16 vCPUs (AMD EPYC, Intel Xeon)."]}